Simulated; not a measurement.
{"material": "amorphous SiO₂/largely crystalline HfO₂ with an oxide layer of 50% Ac and 50% Hg", "family": "dipole layers between amorphous silica and largely crystalline hafnia", "design": {"dopant": "Hg", "codopant": "Ac", "share": 50}, "added_cations_1e14_per_cm2": {"Ac": 3.63, "Hg": 3.63}, "method": "Learned potentials made this structure. NEP89 quenched the two films, and PET-MAD relaxed them, and then, with every mass set to 25 u, melted the middle of the stack at 5000 K, held it at 3200 K for 4.5 ps, cooled it to 1400 K in 9 ps and then to 100 K, and relaxed it. r²SCAN at 500 eV (PAW, Γ point, dipole correction) then relaxed it for up to 12 steps, towards 0.12 eV/Å. Atoms tagged 0 stayed where the potentials put them, and those tagged 2 moved as one body. The undoped stacks' and crystalline oxides' values were calculated beforehand in the DFT code, with the same PAW files. A threshold shift is the vacuum step of a blank, which is the same stack with a layer of HfO₂, less this stack's.", "check_against_measurements": "This method missed its check: for six elements, differences between mean shifts were 0.32 V off, where 0.25 was allowed and predicting no change gives 0.44. That supports a large change's direction, and not its size. The other quantities are unchecked. No measured shift was compared for Ac. No measured shift was compared for Hg.", "limits": "There is no silicon channel, gate metal or fixed charge, and the layer was put at the interface by hand. The potentials have no explicit long-range electrostatics. PET-MAD's energies favour large dipoles more than r²SCAN's do, so it probably exaggerates differences between layers. The slab's free faces can set its gap. The melt's height is fixed by an assumed volume for each oxide, which the added thickness mostly repeats.", "note": "This is one small glass. Its step scatters from glass to glass by 0.6 to 1.2 V, depending on the layer, so only the mean of many is a prediction. A state's shares are as the DFT code divides it among the atoms, and another division would give other shares.", "zero_of_the_shifts": "The blank only adds HfO₂ to HfO₂, which should shift nothing, yet its vacuum step lies 0.26 ± 0.05 V from that of the stack with no layer, for an unknown cause. So the zero of these shifts is unsure by about that much, and those from the blank were mostly more negative than the measured ones.", "r2SCAN": {"vacuum_step_hafnia_less_silica_eV": -1.923, "slab_gap_eV": 3.37, "highest_filled_state_shares": {"O": 0.86, "Si": 0.01, "Hf": 0.0, "Hg": 0.11, "Ac": 0.03}, "lowest_empty_state_shares": {"O": 0.53, "Si": 0.02, "Hf": 0.05, "Hg": 0.34, "Ac": 0.06}, "threshold_shift_V": 0.585, "largest_force_left_eV_per_angstrom": 0.216, "dopants": {"Ac": {"effective_coordination_number": 5.84, "oxygen_bond_angstrom": 2.531, "share_of_its_oxygens_on_Si": 0.52, "share_of_its_oxygens_on_Hf": 0.57}, "Hg": {"effective_coordination_number": 2.18, "oxygen_bond_angstrom": 2.039, "share_of_its_oxygens_on_Si": 0.44, "share_of_its_oxygens_on_Hf": 0.22}}, "Si_O_Si_bridges": 41, "oxygens_on_one_Si": 14, "O_O_bonds": 0}, "structure_from_the_learned_potentials": {"cell_angstrom": [10.5, 10.5, 30.0], "elements": "O Si O O O O Si O O O Si O O O Si O O Si O Si O Si O O O Si O Si Si O Si Si O O O O Si O O O O O Si O O O O O Si Si Si Si O O O O O O O O Si O O Si Si Si O O Si O Si O Hf O O O Hf Hf Hf O O O Hf Hf O O O Hf Hf O O Hf O O O O Hf O O Hf Hf Hf O O O O O O Hf O Hf O O O O O Hf O Hf Hf O Hf O Hf O O O O O O Hf O Hf O O O O O Hf Hf O O O O Hg O Ac Hg O O Ac O Hg O O O Ac Hg Ac O O O", "tags": "101011110110010110111010100010111101110000100001001010100100000101101100222222211122122112121111122112221122211121212121212121212211221212111211111111111111111111", "positions_angstrom": [[8.312, 1.947, 16.495], [9.276, 6.598, 8.984], [1.625, 9.636, 10.748], [2.996, 5.014, 5.267], [7.588, 0.004, 13.272], [8.416, 5.445, 12.862], [7.331, 1.62, 12.896], [3.979, 10.376, 11.74], [1.563, 6.036, 6.998], [8.711, 6.333, 10.464], [0.424, 0.247, 10.912], [9.256, 2.443, 7.551], [2.486, 1.594, 8.991], [8.634, 8.056, 12.574], [8.118, 1.306, 7.44], [9.763, 0.519, 9.755], [3.923, 7.838, 10.954], [5.619, 5.34, 8.538], [2.93, 6.176, 15.999], [3.279, 9.38, 10.649], [5.839, 2.115, 13.072], [3.418, 9.474, 7.521], [4.323, 5.684, 12.528], [8.483, 7.932, 8.465], [2.477, 1.404, 13.928], [4.455, 5.193, 5.97], [5.246, 6.572, 5.607], [1.819, 4.564, 6.334], [7.843, 0.85, 17.591], [4.248, 5.209, 7.628], [9.297, 2.245, 15.212], [1.651, 2.735, 9.832], [0.102, 1.315, 15.138], [1.023, 1.772, 11.052], [0.328, 7.123, 8.93], [6.436, 7.029, 11.755], [8.502, 9.622, 12.241], [2.636, 3.712, 10.599], [0.644, 3.569, 8.838], [4.739, 2.2, 7.684], [10.146, 8.079, 6.556], [4.772, 8.794, 6.945], [8.034, 6.684, 11.904], [6.522, 4.073, 8.019], [7.016, 1.912, 6.406], [3.622, 9.763, 9.124], [6.17, 6.789, 8.066], [7.763, 9.819, 10.788], [5.922, 2.996, 6.928], [5.887, 7.631, 6.692], [8.168, 0.771, 10.155], [8.675, 8.676, 7.04], [10.011, 10.27, 12.185], [8.685, 10.321, 7.089], [1.337, 9.454, 14.543], [0.257, 4.085, 6.231], [2.465, 3.141, 6.855], [7.921, 1.835, 11.367], [2.119, 8.528, 7.374], [7.323, 1.287, 8.855], [10.026, 3.853, 7.685], [3.101, 0.407, 6.788], [5.366, 3.873, 5.668], [4.936, 6.565, 11.288], [0.922, 7.451, 7.437], [2.731, 1.346, 17.555], [2.424, 0.386, 16.283], [9.201, 5.213, 8.085], [1.52, 0.51, 14.831], [5.208, 5.472, 10.095], [3.167, 1.871, 7.536], [7.318, 8.254, 6.202], [9.686, 2.438, 23.204], [8.331, 9.442, 24.664], [3.081, 5.938, 24.674], [8.331, 5.938, 24.665], [9.699, 5.937, 23.197], [7.03, 4.185, 24.303], [9.699, 9.439, 23.195], [9.486, 5.688, 21.07], [7.816, 6.317, 16.337], [4.021, 7.469, 18.897], [1.784, 7.688, 24.304], [7.036, 7.688, 24.295], [1.348, 2.186, 17.688], [8.273, 0.702, 22.714], [5.881, 2.44, 24.732], [0.235, 2.495, 19.457], [7.794, 7.86, 20.574], [3.023, 4.18, 22.723], [3.955, 2.39, 17.423], [1.776, 0.69, 24.311], [7.525, 9.9, 17.026], [4.048, 9.472, 21.034], [6.886, 5.956, 20.874], [6.81, 9.665, 20.298], [8.714, 4.807, 17.085], [0.629, 2.438, 24.733], [5.552, 4.186, 22.919], [5.27, 2.787, 19.074], [2.769, 4.233, 20.623], [4.447, 5.938, 23.201], [0.303, 4.186, 22.921], [5.891, 5.943, 24.724], [4.167, 2.408, 20.762], [9.371, 2.457, 21.052], [3.035, 7.69, 22.72], [5.551, 0.692, 22.919], [4.434, 2.44, 23.21], [1.669, 2.488, 20.877], [2.591, 0.513, 20.702], [4.223, 5.99, 21.096], [5.892, 9.437, 24.725], [9.253, 4.107, 18.972], [5.562, 7.69, 22.907], [9.254, 9.534, 21.024], [7.03, 0.691, 24.302], [6.808, 2.504, 20.591], [4.446, 9.44, 23.203], [0.073, 9.25, 19.425], [3.072, 2.441, 24.692], [2.866, 7.72, 20.596], [8.274, 4.179, 22.715], [7.986, 4.23, 20.615], [0.64, 5.942, 24.728], [1.542, 9.252, 20.935], [3.08, 9.441, 24.675], [4.068, 4.461, 19.045], [0.303, 0.692, 22.92], [3.022, 0.702, 22.724], [5.41, 6.009, 19.423], [6.645, 4.377, 18.732], [1.778, 4.185, 24.31], [8.323, 2.44, 24.683], [10.447, 5.744, 17.321], [0.313, 7.689, 22.911], [1.635, 4.252, 13.808], [8.286, 7.69, 22.71], [7.891, 0.787, 20.688], [0.222, 5.971, 19.477], [9.297, 7.57, 19.32], [0.639, 9.436, 24.726], [6.659, 7.488, 18.866], [8.889, 0.956, 18.864], [10.334, 4.864, 13.144], [3.275, 0.324, 18.727], [1.769, 4.226, 16.217], [4.243, 6.738, 14.359], [9.724, 3.768, 15.671], [0.828, 0.592, 19.575], [3.584, 3.015, 12.56], [1.372, 7.666, 19.008], [8.901, 8.04, 16.657], [10.417, 9.295, 17.384], [1.7, 5.995, 20.898], [1.321, 4.268, 19.131], [5.4, 9.353, 18.102], [4.264, 9.732, 13.666], [2.004, 8.284, 16.511], [4.409, 8.755, 15.503], [6.4, 1.287, 18.237], [8.436, 2.367, 13.877]]}, "structure_after_r2SCAN": {"cell_angstrom": [10.5, 10.5, 30.0], "elements": "O Si O O O O Si O O O Si O O O Si O O Si O Si O Si O O O Si O Si Si O Si Si O O O O Si O O O O O Si O O O O O Si Si Si Si O O O O O O O O Si O O Si Si Si O O Si O Si O Hf O O O Hf Hf Hf O O O Hf Hf O O O Hf Hf O O Hf O O O O Hf O O Hf Hf Hf O O O O O O Hf O Hf O O O O O Hf O Hf Hf O Hf O Hf O O O O O O Hf O Hf O O O O O Hf Hf O O O O Hg O Ac Hg O O Ac O Hg O O O Ac Hg Ac O O O", "tags": "101011110110010110111010100010111101110000100001001010100100000101101100222222211122122112121111122112221122211121212121212121212211221212111211111111111111111111", "positions_angstrom": [[7.943, 2.289, 16.458], [9.276, 6.598, 8.984], [1.557, 9.614, 10.674], [2.996, 5.014, 5.267], [7.556, 0.027, 13.257], [8.397, 5.503, 12.873], [7.189, 1.609, 12.855], [3.801, 10.346, 11.801], [1.563, 6.036, 6.998], [8.71, 6.362, 10.469], [0.403, 0.261, 10.894], [9.256, 2.443, 7.551], [2.486, 1.594, 8.991], [8.605, 8.087, 12.584], [8.118, 1.306, 7.44], [9.744, 0.577, 9.755], [3.878, 7.834, 10.926], [5.619, 5.34, 8.538], [2.98, 6.345, 16.124], [3.216, 9.364, 10.636], [5.674, 2.021, 13.022], [3.418, 9.474, 7.521], [4.299, 5.669, 12.463], [8.483, 7.932, 8.465], [2.076, 1.555, 14.15], [4.455, 5.193, 5.97], [5.246, 6.572, 5.607], [1.819, 4.564, 6.334], [7.279, 1.133, 17.419], [4.248, 5.209, 7.628], [9.012, 2.354, 15.171], [1.66, 2.744, 9.825], [-0.364, 1.22, 15.177], [1.059, 1.763, 11.058], [0.328, 7.123, 8.93], [6.411, 7.058, 11.726], [8.482, 9.65, 12.242], [2.626, 3.737, 10.579], [0.644, 3.569, 8.838], [4.739, 2.2, 7.684], [10.146, 8.079, 6.556], [4.772, 8.794, 6.945], [8.003, 6.725, 11.897], [6.522, 4.073, 8.019], [7.016, 1.912, 6.406], [3.622, 9.763, 9.124], [6.17, 6.789, 8.066], [7.763, 9.824, 10.774], [5.922, 2.996, 6.928], [5.887, 7.631, 6.692], [8.148, 0.785, 10.16], [8.675, 8.676, 7.04], [9.985, 10.304, 12.167], [8.685, 10.321, 7.089], [1.014, 9.503, 14.492], [0.257, 4.085, 6.231], [2.465, 3.141, 6.855], [7.831, 1.841, 11.351], [2.119, 8.528, 7.374], [7.323, 1.287, 8.855], [10.026, 3.853, 7.685], [3.101, 0.407, 6.788], [5.366, 3.873, 5.668], [4.917, 6.584, 11.262], [0.922, 7.451, 7.437], [2.211, 1.546, 17.461], [1.866, 0.344, 16.444], [9.201, 5.213, 8.085], [1.112, 0.537, 14.896], [5.208, 5.487, 10.081], [3.167, 1.871, 7.536], [7.318, 8.254, 6.202], [8.909, 2.647, 23.057], [7.554, 9.651, 24.518], [2.304, 6.147, 24.528], [7.554, 6.147, 24.519], [8.922, 6.146, 23.051], [6.253, 4.394, 24.157], [8.922, 9.648, 23.049], [8.698, 5.905, 20.906], [7.397, 6.391, 16.083], [3.273, 7.725, 18.754], [1.007, 7.897, 24.158], [6.259, 7.898, 24.149], [0.857, 2.426, 17.581], [7.496, 0.911, 22.568], [5.104, 2.649, 24.586], [-0.458, 2.631, 19.299], [7.062, 8.016, 20.381], [2.246, 4.39, 22.577], [3.387, 2.596, 17.071], [1.0, 0.899, 24.165], [6.988, 10.211, 16.774], [3.312, 9.665, 20.938], [6.113, 6.167, 20.727], [6.111, 9.835, 20.119], [8.504, 4.991, 16.741], [-0.148, 2.647, 24.587], [4.775, 4.395, 22.773], [4.519, 2.894, 19.01], [2.006, 4.415, 20.5], [3.67, 6.148, 23.055], [-0.474, 4.395, 22.774], [5.114, 6.152, 24.577], [3.452, 2.722, 20.788], [8.651, 2.686, 20.866], [2.258, 7.899, 22.573], [4.774, 0.901, 22.773], [3.658, 2.649, 23.064], [0.926, 2.63, 20.744], [1.905, 0.704, 20.575], [3.458, 6.174, 20.931], [5.115, 9.646, 24.579], [8.48, 4.405, 18.702], [4.785, 7.899, 22.761], [8.552, 9.741, 20.878], [6.253, 0.9, 24.156], [6.077, 2.629, 20.496], [3.669, 9.649, 23.057], [-0.644, 9.481, 19.236], [2.296, 2.65, 24.546], [2.132, 7.938, 20.452], [7.497, 4.388, 22.569], [7.21, 4.424, 20.416], [-0.137, 6.151, 24.582], [0.805, 9.483, 20.79], [2.303, 9.65, 24.529], [3.231, 4.573, 18.864], [-0.474, 0.902, 22.774], [2.245, 0.911, 22.578], [4.631, 6.19, 19.249], [5.769, 4.49, 18.805], [1.001, 4.394, 24.164], [7.546, 2.649, 24.537], [10.126, 6.006, 17.125], [-0.464, 7.898, 22.764], [1.665, 4.559, 13.82], [7.509, 7.9, 22.564], [7.177, 0.945, 20.529], [-0.5, 6.195, 19.36], [8.582, 7.783, 19.136], [-0.138, 9.645, 24.58], [5.941, 7.624, 18.68], [8.289, 1.098, 18.746], [10.346, 5.058, 13.156], [2.945, 0.877, 18.774], [1.636, 4.374, 16.285], [3.767, 6.295, 14.287], [9.636, 3.84, 15.495], [0.288, 0.763, 19.268], [3.403, 2.87, 12.588], [0.655, 7.885, 18.91], [8.271, 8.233, 16.432], [9.798, 9.436, 17.202], [0.941, 6.207, 20.776], [0.513, 4.434, 19.076], [4.808, 9.554, 17.765], [3.903, 9.686, 13.73], [1.456, 8.255, 16.45], [3.934, 8.979, 15.591], [5.842, 1.572, 18.064], [8.181, 2.482, 13.827]]}, "run_times": ["melt and quench of 2 cells with the learned potential PET-MAD, 64 runs (162 atoms): 2,187 to 12,971 s each on 4 vCPUs (AMD EPYC, Intel Xeon).", "r²SCAN relaxation, 117 runs (162 atoms): 395 to 4,771 s each on 16 vCPUs (AMD EPYC, Intel Xeon).", "HSE06 single point (162 atoms): 1,364 s on 16 vCPUs (AMD EPYC)."]}